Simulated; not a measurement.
{"formula": "AgBiCl4", "space_group": "C2/c", "property": "refractive index and optical absorption", "method": {"name": "r²SCAN+rVV10 by independent particles, moved to HSE06's gap, without excitons, local fields, phonons or spin–orbit coupling", "program": "dft", "known_error": "In our tests on 54 crystals with direct gaps over 1.2 eV, it missed the refractive index measured below the gap by 3% on average, while Abbe numbers were about a quarter too high, and absorption near the edge was often only half the measured."}, "notes": ["If p, d or f levels of Bi form a band edge, spin–orbit coupling mixes them, which can brighten a weak or forbidden transition, though not one that parity forbids, and can shrink the spread between polarisations.", "The onsets share the error of HSE06's gap. In our tests on 56 compounds of Tl, Pb or Bi, HSE06 without spin–orbit coupling missed the measured gap by 0.5 eV on average, and was usually too wide.", "Coordinates of k are in the reciprocal axes of the conventional cell.", "The remaining notes are on the crystal's structure and ground state.", "r²SCAN+rVV10 puts Cu's and Ag's filled d levels too high, so such a compound's gap is typically 1 to 2 eV too narrow, and can close.", "With spin–orbit coupling a gap in r²SCAN+rVV10 is usually too narrow, so it needn't be nearer the real one than the gap without."], "caution": "Some of these results are doubtful; see the notes after them.", "values": {"refractive_index_at_long_wavelengths": 2.04, "electronic_permittivity": 4.16, "refractive_index_at_589_nm": 2.12, "refractive_index_at_589_nm_by_polarisation": {"at 48° from c": 2.07, "at 14° from a": 2.11, "along b": 2.16}, "birefringence_at_long_wavelengths": 0.074, "birefringence_at_589_nm": 0.096, "abbe_number": 18, "onset_of_direct_absorption_at_1_per_μm_eV": 4.24, "onset_above_band_gap_eV": 0.07, "onset_of_direct_absorption_at_10_per_μm_eV": 4.36, "direct_absorption_at_589_nm_per_μm": 0, "efficiency_of_an_ideal_solar_cell_0.5_μm_thick_by_direct_absorption_percent": 0.0}, "structure": {"cell": {"a": 7.559, "b": 16.102, "c": 6.72, "beta": 123.91}, "sites": [["Ag", "4e", 0, 0.0591, 0.25], ["Bi", "4e", 0, 0.8196, 0.25], ["Cl", "8f", 0.2398, 0.0666, 0.734], ["Cl", "8f", 0.2428, 0.1872, 0.2385]], "relaxed_in": "r²SCAN+rVV10", "starting_structure": "a calculated one from the Alexandria database"}, "ground_state": {"method": "r²SCAN+rVV10", "program": "dft", "energy_above_hull_meV_per_atom": 32, "magnetic_order": "none"}, "notes_on_the_results": {"notes": ["Every transition is moved up by 0.88 eV, which makes the least direct gap 4.21 eV, as in HSE06. The band gap in HSE06 is 4.17 eV, and without phonons nothing is absorbed between the two.", "The transition across r²SCAN+rVV10's least direct gap, at the zone-boundary point k = (0, 1, 0), is forbidden or nearly so: its Kane energy 2|p|²/m is under 0.01 eV. The first transition at that point whose mean Kane energy is 1 eV or more lies 0.11 eV higher.", "Some polarisation reaches 1 per μm at 4.23 eV, and at 4.31 eV all of them do, a spread of 0.08 eV. The first polarisation lies at 7° from a and the last nearly perpendicular to the ab plane, 76° apart.", "Up to 11 eV, the mean ε₂, smoothed by 0.1 eV, has peaks of 5.4 at 4.7 eV, 4.0 at 5.4 eV and 6.6 at 7.0 eV.", "Spin–orbit coupling, which is left out, narrows the least direct gap by 1.07 eV, and may move the onsets by as much. A solar cell's efficiency could be far from this one."]}, "run_times": {"this_property": ["HSE06 single point with band energies (12 atoms, 20 k-points, bands at 5 k-points): 30 s on 16 vCPUs (Intel Xeon).", "r²SCAN+rVV10 single point with independent-particle optics (12 atoms, 48 k-points, 24-point k-mesh for the optics, 123 bands, k·p interpolation between the k-points): 2.1 min on 4 vCPUs (Intel Xeon).", "r²SCAN+rVV10 single point with independent-particle optics (12 atoms, 48 k-points, 1 k-point for the optics, 26 empty bands): 77 s on 4 vCPUs (Intel Xeon).", "Together these used 22 vCPU-minutes."]}}